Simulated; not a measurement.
{"formula": "Ca2IrZn3", "space_group": "P6_3/mmc", "property": "optical response and colour of a metal", "method": {"name": "r²SCAN", "program": "dft", "known_error": "In our tests on 21 metals, its reflectance near 633 nm missed the measured one by 4 percentage points in the median, but by 19 to 28 in copper, TiN and AuAl₂, and in an earlier test by 38 in VN."}, "notes": ["The spectrum is that of independent particles, without local fields or spin–orbit coupling. The free electrons' damping isn't calculated, but taken as 0.1 eV. The transitions between bands are smeared by 0.1 eV, and their lifetimes, which would smooth peaks and dips, are left out.", "A reflectance is a flat surface's at normal incidence, and the colour is that of its mirror reflection in daylight. They and ε are means over polarisations. The film is free-standing and has that mean ε, and the sunlight is AM1.5G. The sphere is far smaller than the wavelength, and a value for a range is a mean over photon energy.", "The lowest plasmon is taken as the first energy at which ε₁ rises through zero with an ε₂ under 2, or under 5 if that zero is sharp. The strongest peak of energy loss can lie far higher."], "values": {"unscreened_plasma_energy_of_free_electrons_eV": 4.22, "least_unscreened_plasma_energy_over_polarisations_eV": 4.05, "polarisation_of_plasmon_and_onset": "along c", "lowest_plasmon_eV": 5.06, "interband_onset_eV": null, "reflectance_percent": {"450 nm": 52, "550 nm": 51, "633 nm": 63, "650 nm": 64}, "permittivity_at_633_nm": {"ε1": -7.9, "ε2": 13}, "interband_ε2": {"0.5 eV": 51, "0.75 eV": 43, "1 eV": 41, "1.25 eV": 34, "1.5 eV": 18, "2 eV": 12, "3 eV": 9.9, "5 eV": 4.4}, "plasmonic_quality_−ε1/ε2_at_633_nm": 0.59, "colour_CIELAB": {"L*": 78, "a*": 6, "b*": 2, "C*": 6}, "sunlight_absorbed_by_an_opaque_piece_percent": 38, "daylight_through_a_10_nm_film_percent": 34, "width_of_hyperbolic_range_eV": 0.0, "absorption_of_a_small_sphere_in_water_um2_per_um3": {"400 to 700 nm": 22, "700 to 1350 nm": 5.2}, "mean_interband_ε2_from_800_to_2500_nm": 37}, "structure": {"cell": {"a": 5.362, "c": 8.932}, "sites": [["Ca", "4f", "1/3", "2/3", 0.052], ["Ir", "2a", 0, 0, 0], ["Zn", "6h", 0.8388, 0.6776, 0.25]], "relaxed_in": "r²SCAN", "starting_structure": "a calculated one from the Alexandria database"}, "ground_state": {"method": "r²SCAN", "program": "dft", "energy_above_hull_meV_per_atom": 0, "magnetic_order": "none"}, "notes_on_the_results": {"notes": ["The free electrons' plasma energy is 4.22 eV (4.0 across c and 4.5 along c). The plasmon is given for light polarised along c, where the crystal conducts best. With the transitions between bands, the lowest plasmon lies at 5.06 eV, where that polarisation's ε₁ rises through zero and ε₂, with the free electrons' part, is 3.0. With such a loss a zero counts only if its width is under a fifth of its energy, and this one's width is 0.57 eV. By axis, the lowest plasmons are: none under 8 eV (a zero at 0.89 eV is too damped) across c and 5.06 eV along c.", "For light polarised along c, the ε₂ of the transitions between bands is already over 1 at 0.3 eV, the lowest energy that is looked at, so no onset is given. A clear window, in which it stays under 1 just above the plasmon, is looked for only where the plasmon lies under 5 eV.", "At 633 nm, by axis, ε is −5.7 + 16i across c and −12 + 9.0i along c. Depending on the polarisation, it reflects 58% across c and 74% along c, a contrast of 16 points.", "Between 0.5 and 5 eV, a small sphere of it in water absorbs with its most prominent peak at 4.92 eV, where its cross-section for each volume is 95 μm² per μm³ and ε is −1.4 + 3.3i. The sphere's plasmon needs ε₁ near −3.5 and a small ε₂.", "From 6.62 eV to 7.09 eV, ε₁ is negative for one polarisation and positive for another, and that is the widest of several such stretches. But to count as hyperbolic it has to be larger in size than ε₂ in both, and no such range is 0.05 eV wide. Within that stretch it comes nearest at 6.80 eV, where ε is 0.24 + 4.0i across c and −0.69 + 3.3i along c."]}, "run_times": {"this_property": ["r²SCAN single point with independent-particle optics (12 atoms, 320 k-points, 171 bands, k·p interpolation between the k-points): 2.0 min on 4 vCPUs (AMD EPYC)."]}}